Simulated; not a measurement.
{"molecule": "SnH3(SH)", "what": "The cross section and rate for the ionisation of trihydrido(sulfanyl)tin by electrons, with its polarisability, in the gas", "formula": "H4SSn", "ligands": {"SH": "sulfanyl"}, "about": "Each species is calculated as one molecule in vacuum, in its lowest form found. Molecules are chosen to fill series, and some have never been made.", "series": ["The ions of MH3(SH), in the gas", "The ions of SnH3X, in the gas", "The ions of SnH₄₋ₙ(SH)ₙ, in the gas"], "method": {"structure": "The lowest form found of the neutral, a singlet, from starts that the learned potential OrbMol-v2 proposed. It was relaxed in ωB97X-D3(BJ), in PySCF.", "cross_section": "The binary-encounter-Bethe (BEB) model of Kim and Rudd (Phys. Rev. A 50, 3954), a formula with no fitted constant, on the binding and kinetic energies of Hartree–Fock orbitals from PySCF 2.15.1. Those are in def2-TZVP. The level with the largest share (95%) of the orbital that ωB97X-D3(BJ)'s ion lacks is moved to ωB97M-V's vertical ionisation energy, as is any that lies above that, and the others keep Hartree–Fock's energies, which are often too deep. The rates depend strongly on those levels, so they're rougher than the peak. It's the total over all the ions that a collision gives, but leaves out excitation followed by autoionisation. Orbitals of like energies are listed together. Atoms beyond Ne have that basis uncontracted, and SBKJC core potentials, after Huo and Kim (Chem. Phys. Lett. 319, 576). Ionisation from those cores is left out.", "on_G₀W₀'s_levels": "The same sum, on ωB97X-D3(BJ)'s orbitals in that basis, with their binding energies from PySCF's G₀W₀ (density-fitted, by analytic continuation), and with no level moved. Each estimates a band of the photoelectron spectrum, without spin–orbit coupling, though beyond about 20 eV a real band often breaks up into satellites. Levels that DFT puts deeper than 40 eV only keep DFT's energies, and are marked so. A level's make-up is Löwdin's, in the free atoms' orbitals.", "dipole_and_polarisability": "ωB97M-V without its VV10 term, in PySCF, with all electrons in x2c-TZVPPall and diffuse functions. The polarisability is the electronic part alone, from the dipole in small static fields."}, "checks_against_measurements": ["On 13 measured peak cross sections of main-group molecules (etchants, CO2 and halides of Si, Ga, Ge and Sn), BEB on Hartree–Fock's levels is off by a mean of 1.54 Å² (20.6%), and it misses the limits that were set beforehand (20% in values, 50% in their differences, and 85% of those with the right sign). Its mean signed error is -9.8%, and its largest is 3.71 Å². Its differences between related molecules are 38% off, and 10 of the 11 that are clearly not zero have the right sign. On those 13, BEB on G₀W₀'s levels is off by 22.7%, and misses the limits too. On 7 more (alcohols, oxides of nitrogen and C2H2), which are too few to judge, the two are off by 12.5% and 20.6%, or 16.1% and 19.5% with a rough value for SiMe4.", "The rates, and the cross sections away from the peak, aren't checked.", "On 240 measured photoelectron bands up to 20 eV, of 50 small closed-shell molecules with no metal (matched in order), G₀W₀ is off by a mean of 0.24 eV (1.6%) and at most 1.0 eV, which passes the limit of 3% that was set beforehand. On 58 measured first bands of closed shells, many with heavy atoms, G₀W₀ is off by a mean of 0.15 eV (1.3%) and at most 0.5 eV, which passes the limit of 3% that was set beforehand. Radicals' aren't checked.", "On 16 measured polarisabilities (of hydrides, halides, three metallocenes and OsO4), ωB97M-V is off by a mean of 0.31 Å³ (3.6%), which passes the limit of 6% that was set beforehand, as do its trends. It had no case like this one, so this counts as unchecked."], "vertical_ionisation_energy_eV": {"ωB97M-V": 9.6, "PBE0-D3(BJ)": 9.47, "r²SCAN-D4": 9.41, "B2GP-PLYP-D3(BJ)": 9.53, "CCSD(T)": 9.63}, "Hartree–Fock_orbitals_[binding_eV,kinetic_eV,electrons]": [[10.1, 17.7, 2, "moved to the ionisation energy"], [11.5, 16.5, 2], [12.7, 12.6, 4], [14.7, 17.1, 2], [18.4, 9.4, 2], [25.9, 11.2, 2]], "BEB_cross_section_Å²": {"10 eV": 0.0795, "12 eV": 0.548, "15 eV": 2.02, "20 eV": 4.48, "30 eV": 7.44, "50 eV": 9.19, "70 eV": 9.15, "100 eV": 8.43, "200 eV": 6.16, "500 eV": 3.39, "1000 eV": 2.0}, "its_peak": {"eV": 58, "Å²": 9.27}, "BEB_rate_coefficient_for_Maxwellian_electrons_m³_per_s": {"kT = 2 eV": {"value": 3.3e-16, "with_the_methods'_highest_and_lowest_ionisation_energies": [3.2e-16, 3.5e-16]}, "kT = 3 eV": {"value": 2.6e-15, "with_the_methods'_highest_and_lowest_ionisation_energies": [2.6e-15, 2.7e-15]}, "kT = 5 eV": {"value": 1.6e-14, "with_the_methods'_highest_and_lowest_ionisation_energies": [1.6e-14, 1.6e-14]}, "kT = 10 eV": {"value": 7.6e-14, "with_the_methods'_highest_and_lowest_ionisation_energies": [7.6e-14, 7.7e-14]}}, "on_G₀W₀'s_levels": {"G₀W₀_levels_[binding_eV,kinetic_eV,electrons,make-up]": [[9.8, 18.0, 2, "90% S 3p"], [11.2, 16.6, 2, "70% S 3p"], [12.2, 12.9, 4, "57% H 1s, 34% Sn 5p"], [14.1, 17.0, 2, "51% S 3p, 28% H 1s"], [17.2, 9.4, 2, "47% Sn 5s, 39% H 1s"], [22.4, 11.2, 2, "68% S 3s"]], "BEB_cross_section_Å²": {"10 eV": 0.0433, "12 eV": 0.536, "15 eV": 2.21, "20 eV": 4.83, "30 eV": 7.99, "50 eV": 9.75, "70 eV": 9.67, "100 eV": 8.87, "200 eV": 6.46, "500 eV": 3.54, "1000 eV": 2.08}, "its_peak": {"eV": 57, "Å²": 9.82}, "BEB_rate_coefficient_for_Maxwellian_electrons_m³_per_s": {"kT = 2 eV": 3.4e-16, "kT = 3 eV": 2.8e-15, "kT = 5 eV": 1.7e-14, "kT = 10 eV": 8.1e-14}, "agreement": "Its first level, at 9.77 eV, is 2% above ωB97M-V's vertical ionisation energy. Its peak is 6% above that on Hartree–Fock's levels, and its rate at kT = 3 eV is 6% above theirs."}, "in_ωB97M-V": {"dipole_moment_D": 1.45, "mean_polarisability_Å³": 9.56}, "atoms_in_ωB97X-D3(BJ)_Å": "Sn 0.000 0.000 0.000; H -1.149 -0.929 -0.840; H 1.313 -0.975 0.464; H -0.693 0.779 1.337; S 0.779 1.761 -1.412; H 1.248 0.933 -2.354", "run_times": ["ωB97X-D3(BJ) relaxations of a neutral species, with its vibrations, and its single points in four functionals and with spin–orbit coupling, and its ions at that structure, its Hartree–Fock orbitals and its dipole in small fields, in PySCF (6 atoms): 158 s on 4 vCPUs (AMD EPYC).", "ωB97X-D3(BJ) single points of a neutral and its cation, with the neutral's Hartree–Fock orbitals and G0W0 levels, in PySCF (6 atoms): 24 s on 4 vCPUs (Intel Xeon)."]}